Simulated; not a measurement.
{"formula": "MnNi3Ga", "space_group": "C2/c", "property": "electric field gradients and quadrupole couplings", "method": {"name": "r²SCAN", "program": "our DFT code", "known_error": "In our tests on 74 crystals, none a known magnet or with a U, 83 quadrupole couplings lay typically 10% from the measured ones, but small ones can be far off, and in four salts with nearly degenerate d orbitals Fe's Mössbauer splittings were mostly 1.6 to 3 times too large."}, "notes": ["The gradients are for atoms at rest. Vzz is the tensor's principal value of largest size. A coupling is the size of eQVzz/h, for the isotope's tabulated quadrupole moment Q (Stone, IAEA, INDC(NDS)-0833, 2021). A site's number counts its element's sites in the structure's order.", "The gradients are those of the magnetic state, whose order, uneven filling of the orbitals or slight distortion can give a site a gradient or an asymmetry that the structure's symmetry forbids. Where it makes a site's atoms differ, the largest is given. An NQR line leaves out the hyperfine field of that order, which would split it.", "The remaining notes are on the crystal's structure and ground state.", "r²SCAN can give a metal moments that are too large, or that the real one lacks, and can choose the wrong order."], "caution": "Some of these results are doubtful; see the notes after them.", "structure": {"cell": {"a": 4.242, "b": 13.205, "c": 4.238, "beta": 102.11}, "sites": [["Mn", "4e", 0, 0.1473, 0.25], ["Ni", "4e", 0, 0.55, 0.25], ["Ni", "4e", 0, 0.7498, 0.25], ["Ni", "4e", 0, 0.9502, 0.25], ["Ga", "4e", 0, 0.3547, 0.25]], "relaxed_in": "r²SCAN", "starting_structure": "a calculated one from the Alexandria database"}, "values": {"sites": {"Mn": {"Vzz_1e21_V_per_m2": -0.87, "asymmetry": 0.43, "isotope": "55Mn", "quadrupole_coupling_size_MHz": 6.98, "highest_NQR_line_MHz": 2.02}, "Ni1": {"Vzz_1e21_V_per_m2": -1.16, "asymmetry": 0.84, "isotope": "61Ni", "quadrupole_coupling_size_MHz": 4.52, "highest_NQR_line_MHz": 2.52}, "Ni2": {"Vzz_1e21_V_per_m2": -0.59, "asymmetry": 0.34, "isotope": "61Ni", "quadrupole_coupling_size_MHz": 2.32, "highest_NQR_line_MHz": 1.18}, "Ni3": {"Vzz_1e21_V_per_m2": -0.59, "asymmetry": 0.8, "isotope": "61Ni", "quadrupole_coupling_size_MHz": 2.32, "highest_NQR_line_MHz": 1.28}, "Ga": {"Vzz_1e21_V_per_m2": 0.28, "asymmetry": 0.4, "Vzz_axis": "at 33° to its shortest bond (to Ni)", "isotope": "69Ga", "quadrupole_coupling_size_MHz": 1.17, "highest_NQR_line_MHz": 0.601}}}, "ground_state": {"method": "r²SCAN", "program": "our DFT code", "energy_above_hull_meV_per_atom": 51, "magnetic_order": "antiferromagnetic"}, "notes_on_the_results": {"notes": ["At Ga, a coarser mesh of k-points changes the gradient by 8%.", "By Löwdin's projections, Ga's p orbital along the axis of Vzz holds 0.98 electrons, and the two across it 0.97 each on average. These counts move charge from anions to cations, so they compare only between sites with like neighbours, and to about 0.03 electron. In our tests an imbalance of under 0.2 electron followed the gradient poorly.", "The gradient at Ni1, Ni2 and Ni3 is less sure than the known error says. In our repeats of gradients over 0.3 × 10²¹ V/m² that passed our other checks, our DFT code's and VASP's sizes differed by over a quarter at 17 of 48 sites of Ni and 12 of 44 of Ir, against 4% of all others.", "At Mn, Ni1, Ni2 and Ni3, a coarser mesh of k-points may change the gradient by up to a quarter, or by 0.04 × 10²¹ V/m² where it is small.", "Where the asymmetry is near 1, Vzz's sign and axis say little."]}, "run_times": {"this_property": ["Our DFT code, r²SCAN single point with electric field gradients, 2 runs (20 atoms, spin-polarised): 90 s (420 k-points) and 2.0 min (800 k-points) on 16 vCPUs (AMD EPYC).", "Our DFT code, r²SCAN single point (20 atoms, 384 k-points, spin-polarised): 2.3 min on 16 vCPUs (AMD EPYC).", "Together these used 92 vCPU-minutes."]}}